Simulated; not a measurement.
{"formula": "LiTl2AcCl6", "space_group": "P2_1/c", "property": "orbital make-up of the electronic states", "method": {"name": "r²SCAN+rVV10, with Löwdin's projections of the states", "program": "our DFT code", "known_error": "In our tests on 61 crystals, our DFT code and VASP agreed within 0.05 eV on a centre and 1 point on a share nine times in ten, but another choice of orbitals often changes a share by 10 to 60% of itself, and typically moves a centre by 0.1 eV, or by 0.3 for an early metal's d and 0.7 for a metal's p."}, "notes": ["Our DFT code projects the states on free atoms' orbitals, made orthogonal by Löwdin's method, and our own script averages over energy, so counts and shares are approximate.", "A shell's centre is the mean energy of the middle 80% of its filled states, over all its element's atoms, and its marks are the means around their 10% and 90% points. Its count includes its share of the bonds, so a formally empty shell has one too.", "Energies are from the valence-band top, and states are counted down to −12 eV, or −17 for Tl 6s, Tl 6p, Ac 6d and Cl 3p. A shell may have gaps between its marks, so its centre is a mean and needn't be a level. Weight in a distant band can pull a mark far out, and the centre too.", "The shares of the highest filled and the lowest empty state are means over any states that are degenerate with them. Those within 0.3 eV can differ, since a flatter band nearby can outweigh that state.", "The rest of the states lies in shells that aren't named, such as most elements' outer s, or in no orbital, as between the atoms. Most metals' empty p shells aren't projected on, so their neighbours' counts and shares take in part of that weight.", "The d shell of Ac is wide enough to take in part of the neighbours' states, so its weight in the filled states can be too high.", "The f shell of Ac is empty in the free atom, so its count is mixed in from other states, and its weight in the filled states depends much on the projection.", "These states are calculated without spin–orbit coupling, which would split Tl 6p.", "The remaining notes are on the crystal's structure and ground state.", "Without spin–orbit coupling, the gap in r²SCAN+rVV10 of a halide of Tl or Pb is typically about 10% too narrow.", "With spin–orbit coupling a gap in r²SCAN+rVV10 is usually too narrow, so it needn't be nearer the real one than the gap without."], "structure": {"cell": {"a": 7.202, "b": 7.614, "c": 12.634, "beta": 124.21}, "sites": [["Li", "2a", 0, 0, 0], ["Tl", "4e", 0.2248, 0.0725, 0.7479], ["Ac", "2d", 0.5, 0, 0.5], ["Cl", "4e", 0.127, 0.2063, 0.4527], ["Cl", "4e", 0.2497, 0.683, 0.4532], ["Cl", "4e", 0.3312, 0.0187, 0.2339]], "relaxed_in": "r²SCAN+rVV10", "starting_structure": "a calculated one from the Alexandria database"}, "values": {"filled_shells": {"Tl 6s": {"electrons_per_atom": 1.9, "centre_eV": -2.73, "lower_mark_eV": -4.1, "upper_mark_eV": -0.2}, "Tl 6p": {"electrons_per_atom": 0.7, "centre_eV": null, "lower_mark_eV": null, "upper_mark_eV": -1.3}, "Ac 6d": {"electrons_per_atom": 1.6, "centre_eV": null, "lower_mark_eV": null, "upper_mark_eV": -1.2}, "Ac 5f": {"electrons_per_atom": 0.5, "centre_eV": -1.55, "lower_mark_eV": -3.4, "upper_mark_eV": -0.8}, "Cl 3p": {"electrons_per_atom": 5.5, "centre_eV": -1.57, "lower_mark_eV": -2.8, "upper_mark_eV": -0.7}}, "shares_within_0.3_eV_of_the_valence_band_top_percent": {"Cl 3p": 66, "Tl 6s": 31, "Ac 6d": 1, "Ac 5f": 1, "the rest": 1}, "shares_within_0.3_eV_of_the_conduction_band_bottom_percent": {"Tl 6p": 63, "Ac 6d": 17, "Cl 3p": 7, "Ac 5f": 1, "the rest": 11}, "shares_of_the_highest_filled_state_percent": {"Cl 3p": 69, "Tl 6s": 30, "the rest": 1}, "shares_of_the_lowest_empty_state_percent": {"Tl 6p": 68, "Ac 6d": 12, "Cl 3p": 6, "the rest": 14}}, "ground_state": {"method": "r²SCAN+rVV10", "program": "our DFT code", "energy_above_hull_meV_per_atom": 86, "magnetic_order": "none"}, "notes_on_the_results": {"notes": ["Part of Tl 6p lies far down, among the s bands, which pull its lower mark down to −14.4 eV, and can pull its centre too, which comes out at −4.22 eV, so neither is given as a value.", "Part of Ac 6d lies far down, among the s bands, which pull its lower mark down to −13.8 eV, and can pull its centre too, which comes out at −4.45 eV, so neither is given as a value."]}, "run_times": {"this_property": ["Our DFT code, r²SCAN+rVV10 single point with density of states (20 atoms, 48 k-points, 384-point k-mesh for the density of states): 6.3 min on 16 vCPUs (Intel Xeon)."]}}